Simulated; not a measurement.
{"defect": "As in place of Ga (an antisite)", "place": "2.2 Å into the In₀.₅Ga₀.₅As from interface 1, the (001) interface of In₀.₅Ga₀.₅As under In₀.₅Al₀.₅As", "stack": "In₀.₅Al₀.₅As on In₀.₅Ga₀.₅As(001)", "series": ["As on the Ga site of In₀.₅Ga₀.₅As in a stack of In₀.₅Al₀.₅As on In₀.₅Ga₀.₅As(001), by its depth at interface 1, the (001) interface of In₀.₅Ga₀.₅As under In₀.₅Al₀.₅As"], "model": "The clean cell has 192 atoms and is 11.8 × 11.8 Å in the plane. It repeats 19 Å of In₀.₅Ga₀.₅As and 16 Å of In₀.₅Al₀.₅As, with no vacuum. The cell is a coherent (001) superlattice of 19 Å of In₀.₅Ga₀.₅As and 16 Å of In₀.₅Al₀.₅As, with InP's r²SCAN lattice constant in the plane (a = 5.907 Å). The In₀.₅Ga₀.₅As is stretched by 0.3%. The In₀.₅Al₀.₅As is stretched by 0.3%. An alloy is ordered, so that each site's four neighbours have their sublattice's mean composition, and its band edges differ somewhat from a random one's. It was built from the ideal lattices, and r²SCAN relaxed its atoms and its period.", "method": "Plane-wave PAW DFT in our DFT code, with waves that fade out about a cutoff of 510 eV and end at 561, the one k-point (¼, ¼, ¼) and 0.01 eV of Gaussian smearing. The meta-GGA r²SCAN and the screened hybrid HSE06 each relaxed all the atoms, at a fixed lattice. The learned potential PET-MAD, which knows no charge, relaxed 46 starts near this site and proposed 16 forms. Rough neutral single points, and then the relaxed states' orbitals, suggested which charges could be stable with the Fermi level between about -0.2 and 1.2 eV on HSE06's scale below. No charge past ±4 was tried, nor past ±2 in a cell that differs from the clean one only by an O atom or an added H. r²SCAN relaxed the likeliest forms, and some that were built by rule, with the charge +2, +1, 0, −1 or −2. In each charge that it held, it also relaxed any new form among the lowest two that another learned potential found from those forms and 32 or more distortions. That search had two rounds, whose starts and forms are counted together, repeats included. The second had more and other distortions, and handed up to twice as many forms to r²SCAN. HSE06 relaxed the lowest of them and further starts, with the charge +2, +1, 0, −1 or −2. Each charge's lowest state was then solved again, in every functional, with a free spin and a search for lower electronic states. A charge counts only if it stays at the defect. Its periodic images are removed by this study's own solution of Komsa and Pasquarello's model, with a Gaussian charge and a fitted dipole between layers of calculated permittivity, lined up at the far atoms. As a check, HSE06 relaxed each state again in a cell of twice the area, without that search. A layer's band edges are calculated apart, in the same functional on a k-mesh, and lined up by the potential at its inner atoms. They are the bulk material's, and lack a thin layer's confinement, though a monolayer's are those of the lone sheet. A crystal's have r²SCAN's shift from spin–orbit coupling, which nothing else has, and a glass's lie in the tails of its bands. No energy has vibrations or temperature.", "known_errors": "Against 10 measured levels of dangling bonds at Si and SiC under SiO₂, HSE06 was 0.58 eV off on average (28% of the gap). That failed our check, as it did no better between like cases than predicting no change. On Si its +1/0 levels were on average 0.31 eV too low (28%), and its 0/−1 levels 0.13 eV too high (12%). On SiC those of a C adatom over a second-layer C, which may not be the measured centre, were 2.01 eV too high (62%). Against 46 measured levels of main-group defects in bulk crystals, placed in the middle of such stacks' channels, HSE06 gave a value for 43, and was 0.13 eV off on average (7% of the gap). That missed our marks, but beat predicting no change between like cases. Against 24 measured levels of transition metals placed likewise, HSE06 was 0.18 eV off on average (13% of the gap). That passed our check. Against 7 measured valence offsets of heterojunctions, HSE06 was 0.12 eV off on average (23% of their size). That missed our marks, but beat predicting no change between like cases. HSE06's isotropic hyperfine couplings were a median of 22% from 9 measured ones. That missed our marks, but beat predicting no change between like cases. This stack's HSE06 barrier for holes from In₀.₅Ga₀.₅As into In₀.₅Al₀.₅As, as a mean over its interfaces, is 0.00 eV (1%) over the median of 2 laboratories' measurements. A 4×4 k-mesh moved r²SCAN's formation energies of seven defects by up to 0.03 eV (about 1%) in a stack on Si that is 12 Å wide, and a Si vacancy's by 0.18 eV (about 5%) in one of 11 Å. The search for forms had one round unless the method says two, and it can miss a lower one, above all in a glass. After one round, a harder search put some charge over 0.1 eV lower in r²SCAN in 18 of 70 random defects, by 0.55 eV on average (19% of those formation energies) and up to 1.3. After two, a third round did so in 8 of 50 others, by 0.47 eV on average (23% of those formation energies) and up to 1.0. A state with fewer than two unpaired electrons had our DFT code's light search for lower electronic states, and its standard one lowered none of 180 such states. In 139 defects, VASP's r²SCAN levels on the same structures differed by 0.02 eV on average (0.8% of the first layer's HSE06 gap).", "conventions": "Edges, levels and orbitals count from each functional's own valence edge of In₀.₅Ga₀.₅As, where that layer comes nearest to the defect. A formation energy has the Fermi level there, and exchanges atoms with grey As and α-Ga. A solid element has its r²SCAN structure, with rVV10 for As, a dense k-mesh, and no spin unless it's Cr, Mn, Fe, Co or Ni. A hybrid's energy for a metal is a doubtful zero, as the program often warned there of an unstable state, and its search lowered Co and Ni by 0.1 to 0.3 eV an atom. Atoms keep their numbers in the clean stack. The near atoms' places count from the defect's centre, with z across the layers. Each is at its periodic image nearest that, so a bond may cross the cell's edge. An IAO charge is an atom's charge in our DFT code's intrinsic atomic orbitals. A distortion includes any shift of whole layers against each other, which so small a cell can exaggerate.", "the_site_in_the_clean_stack_in_HSE06": {"atoms": [{"atom": "Ga93", "bonds_angstrom": ["As 2.487", "As 2.487", "As 2.489", "As 2.489"], "bond_angles_degrees": [107.0, 107.2, 107.2, 108.4, 113.6, 113.6], "iao_charge": 0.11}]}, "band_edges_eV": {"HSE06": {"In₀.₅Ga₀.₅As": {"valence": 0.0, "conduction": 0.51}, "In₀.₅Al₀.₅As": {"valence": -0.22, "conduction": 1.11}}, "HISS": {"In₀.₅Ga₀.₅As": {"valence": 0.0, "conduction": 0.83}, "In₀.₅Al₀.₅As": {"valence": -0.24, "conduction": 1.47}}, "TASK": {"In₀.₅Ga₀.₅As": {"valence": 0.0, "conduction": 0.82}, "In₀.₅Al₀.₅As": {"valence": -0.26, "conduction": 1.62}}, "r²SCAN": {"In₀.₅Ga₀.₅As": {"valence": 0.0, "conduction": 0.19}, "In₀.₅Al₀.₅As": {"valence": -0.22, "conduction": 0.85}}, "G₀W₀ from HSE06, in the bulk crystal, on HSE06's scale, with no like correction to the defect's levels": {"known_error": "G₀W₀'s edges aren't shown to be better than the hybrids'. It has no vertex terms or vibrations, its gap of Si is 1.41 eV, or 26% over the 1.12 measured at room temperature, and a start from r²SCAN made seven crystals' gaps 6 to 15% narrower.", "In₀.₅Ga₀.₅As": {"valence": -0.54, "conduction": 0.13}, "In₀.₅Al₀.₅As": {"valence": -0.81, "conduction": 0.78}}}, "lowest held charges as the Fermi level rises through the gap of In₀.₅Ga₀.₅As": {"HSE06": ["+2", "+1", "0"], "HISS": ["+2", "+1", "0"], "TASK": ["+2", "+1", "0"], "r²SCAN": ["+1"]}, "charge_transition_levels": [{"charges": "+2/+1", "eV": {"HSE06": 0.12, "HISS": 0.27, "TASK": 0.05, "r²SCAN": -0.12}, "against In₀.₅Ga₀.₅As": {"in the gap": ["HSE06", "HISS", "TASK"], "under the valence edge": ["r²SCAN"]}, "in_HSE06": {"both_charges_can_be_the_lowest": true, "mass_weighted_distortion_angstrom_root_u": 2.1, "from the edges of In₀.₅Ga₀.₅As, eV": {"over_valence": 0.12, "under_conduction": 0.39}, "from the edges of In₀.₅Al₀.₅As, eV": {"over_valence": 0.34, "under_conduction": 0.99}, "at the fixed atoms of charge +2": {"vertical_level_eV": 0.3, "relaxation_energy_eV": 0.18}, "at the fixed atoms of charge +1": {"vertical_level_eV": -0.04, "relaxation_energy_eV": 0.16}, "eV in a cell of twice the area": 0.13}}, {"charges": "+1/0", "eV": {"HSE06": 0.42, "HISS": 0.6, "TASK": 0.38, "r²SCAN": 0.19}, "against In₀.₅Ga₀.₅As": {"in the gap": ["HSE06", "HISS", "TASK"], "over the conduction edge": ["r²SCAN"]}, "in_HSE06": {"both_charges_can_be_the_lowest": true, "mass_weighted_distortion_angstrom_root_u": 1.9, "from the edges of In₀.₅Ga₀.₅As, eV": {"over_valence": 0.42, "under_conduction": 0.09}, "from the edges of In₀.₅Al₀.₅As, eV": {"over_valence": 0.64, "under_conduction": 0.69}, "at the fixed atoms of charge +1": {"vertical_level_eV": 0.55, "relaxation_energy_eV": 0.13}, "at the fixed atoms of charge 0": {"vertical_level_eV": 0.29, "relaxation_energy_eV": 0.13}, "eV in a cell of twice the area": 0.45}}], "U = E(q+1) + E(q−1) − 2E(q), in eV, by q": {"+1": {"HSE06": 0.3, "HISS": 0.33, "TASK": 0.34, "r²SCAN": 0.31}, "0": {"r²SCAN": 0.96}}, "charge_states": [{"charge": "+2", "formation_energy_eV": {"HSE06": 1.71, "HISS": 1.6, "r²SCAN": 2.07}, "in_HSE06": {"net_spin_moment_mu_B": 0, "atoms": [{"atom": "As193", "bonds_angstrom": {"As98": 2.488, "As101": 2.488, "As86": 2.488, "As81": 2.489}, "bond_angles_degrees": [107.8, 107.9, 107.9, 107.9, 112.7, 112.8], "iao_charge": 0.33}], "new_bonds_angstrom": {"As81–As193": 2.49, "As86–As193": 2.49, "As98–As193": 2.49, "As101–As193": 2.49}, "largest_move_of_a_host_atom_angstrom": {"within 5 Å": 0.08, "beyond": 0.04}, "localised_orbitals": [{"eV": 0.27, "spin": "both", "filling": 0.0, "share_on_the_near_atoms": 0.72, "largest_shares": {"As81": 0.12, "As86": 0.12, "As193": 0.11, "As101": 0.11}}], "included_correction_for_periodic_images_eV": 0.11, "near_atoms_angstrom": {"As193": [0.0, 0.0, 0.01], "As81": [-1.37, 1.46, -1.46], "As86": [1.37, -1.47, -1.45], "As101": [1.38, 1.46, 1.48], "As98": [-1.38, -1.47, 1.48], "Al109": [-0.06, 2.96, 2.95], "Al110": [0.06, -2.97, 2.95], "Ga77": [0.07, 2.97, -2.96], "In73": [-2.98, -0.07, -2.95], "In75": [2.98, 0.06, -2.95], "Ga78": [-0.07, -2.97, -2.96], "In89": [-2.98, 2.97, 0.07], "In92": [2.98, -2.98, 0.07], "In91": [2.99, 2.98, -0.03], "In90": [-2.99, -2.99, -0.03], "In105": [-2.98, 0.06, 3.0], "In107": [2.99, -0.06, 3.0]}}, "change of HSE06's formation energy in a cell of twice the area, eV": 0.0}, {"charge": "+1", "formation_energy_eV": {"HSE06": 1.83, "HISS": 1.87, "r²SCAN": 1.95}, "in_HSE06": {"net_spin_moment_mu_B": 1, "atoms": [{"atom": "As193", "bonds_angstrom": {"As98": 2.547, "As101": 2.547, "As81": 2.576, "As86": 2.576}, "bond_angles_degrees": [106.4, 107.2, 107.2, 108.9, 113.6, 113.6], "iao_charge": 0.26}], "new_bonds_angstrom": {"As81–As193": 2.58, "As86–As193": 2.58, "As98–As193": 2.55, "As101–As193": 2.55}, "largest_move_of_a_host_atom_angstrom": {"within 5 Å": 0.09, "beyond": 0.03}, "hirshfeld_spins": {"As81": 0.16, "As86": 0.16, "As98": 0.12, "As101": 0.12}, "hyperfine_couplings_MHz": [{"atom": "As193", "isotope": "As-75", "isotropic": 2634.9, "principal_values": [2625.3, 2637.0, 2642.5]}, {"atom": "As86", "isotope": "As-75", "isotropic": 232.2, "principal_values": [173.8, 175.6, 347.3]}, {"atom": "As81", "isotope": "As-75", "isotropic": 231.4, "principal_values": [173.1, 174.8, 346.4]}, {"atom": "As101", "isotope": "As-75", "isotropic": 111.3, "principal_values": [66.0, 68.4, 199.6]}], "localised_orbitals": [{"eV": -0.03, "spin": "up", "filling": 1.0, "share_on_the_near_atoms": 0.72, "largest_shares": {"As86": 0.14, "As81": 0.14, "As101": 0.11, "As98": 0.1}}, {"eV": 0.53, "spin": "down", "filling": 0.0, "share_on_the_near_atoms": 0.72, "largest_shares": {"As81": 0.13, "As86": 0.13, "As98": 0.1, "As101": 0.1}}], "included_correction_for_periodic_images_eV": 0.02, "near_atoms_angstrom": {"As193": [0.0, 0.0, 0.0], "As101": [1.39, 1.49, 1.53], "As98": [-1.39, -1.49, 1.53], "As86": [1.41, -1.55, -1.5], "As81": [-1.42, 1.54, -1.5], "In75": [2.97, 0.02, -2.94], "In73": [-2.97, -0.03, -2.94], "In91": [2.97, 2.97, -0.01], "Al110": [0.03, -2.98, 2.96], "Al109": [-0.04, 2.98, 2.96], "In90": [-2.97, -2.97, -0.01], "Ga77": [0.03, 2.98, -2.97], "Ga78": [-0.03, -2.98, -2.97], "In92": [2.98, -2.99, 0.05], "In107": [2.98, -0.04, 3.0], "In89": [-2.99, 2.99, 0.05], "In105": [-2.98, 0.04, 3.0]}}, "change of HSE06's formation energy in a cell of twice the area, eV": 0.02}, {"charge": "0", "formation_energy_eV": {"HSE06": 2.25, "HISS": 2.48, "r²SCAN": 2.15}, "in_HSE06": {"net_spin_moment_mu_B": 0, "atoms": [{"atom": "As193", "bonds_angstrom": {"As98": 2.592, "As101": 2.593, "As81": 2.638, "As86": 2.639}, "bond_angles_degrees": [105.2, 106.6, 106.7, 109.4, 114.5, 114.6], "iao_charge": 0.22}], "new_bonds_angstrom": {"As81–As193": 2.64, "As86–As193": 2.64, "As98–As193": 2.59, "As101–As193": 2.59}, "largest_move_of_a_host_atom_angstrom": {"within 5 Å": 0.15, "beyond": 0.06}, "localised_orbitals": [{"eV": 0.31, "spin": "both", "filling": 1.0, "share_on_the_near_atoms": 0.73, "largest_shares": {"As86": 0.14, "As81": 0.14, "As101": 0.1, "As98": 0.1}}], "included_correction_for_periodic_images_eV": 0.0, "near_atoms_angstrom": {"As193": [0.0, 0.0, 0.0], "As98": [-1.39, -1.52, 1.57], "As101": [1.39, 1.52, 1.58], "As81": [-1.44, 1.6, -1.52], "As86": [1.44, -1.61, -1.52], "In75": [2.96, -0.02, -2.93], "In73": [-2.96, 0.01, -2.93], "In91": [2.95, 2.96, 0.02], "In90": [-2.95, -2.96, 0.01], "In107": [2.97, -0.02, 2.99], "In105": [-2.97, 0.02, 2.99], "Al110": [0.02, -2.99, 2.98], "Al109": [-0.02, 2.99, 2.98], "Ga77": [-0.01, 3.0, -2.98], "Ga78": [0.01, -3.0, -2.98], "In89": [-2.99, 3.0, 0.03], "In92": [2.99, -3.0, 0.03]}}, "change of HSE06's formation energy in a cell of twice the area, eV": 0.05, "higher_forms_without_the_electronic_search": {"r²SCAN": [{"eV_higher": 0.43, "net_spin_moment_mu_B": 0, "new_bonds_angstrom": {"As81–As193": 2.51, "As86–As193": 2.46, "As98–As193": 2.49}}]}}], "HSE06's levels beyond that range, without the electronic search, eV": {"0/−1": 1.4, "0/−2": 1.44}, "agreement_of_the_functionals": {"formation_energies_of_one_sign": "3 of 3"}, "run_times": ["r²SCAN relaxation in our DFT code (192 atoms): 98 s on 16 vCPUs (AMD EPYC).", "search of the defect's forms with the learned potential PET-MAD, 2 runs (192 atoms): 68 to 121 s each on 16 vCPUs (Intel Xeon).", "r²SCAN single point with a search for lower states in our DFT code (192 atoms): 137 s on 32 vCPUs (AMD EPYC).", "r²SCAN rough single points on the proposed forms in our DFT code, 3 runs (192 atoms): 272 to 301 s each on 16 vCPUs (AMD EPYC 9755, Intel Xeon 6975P-C).", "r²SCAN relaxation in our DFT code, 31 runs (192 atoms): 12 to 54 s each on one H100.", "relaxations with a learned potential, and not DFT, 10 runs (192 atoms): 4 to 7 s each on one shared H100.", "r²SCAN single point with a search for lower states in our DFT code, 5 runs (192 atoms): 16 to 27 s each on one H100.", "HSE06 relaxation in our DFT code (192 atoms): 211 s on 32 vCPUs (AMD EPYC).", "HSE06 single point with a search for lower states in our DFT code (192 atoms): 59 s on one H200.", "HSE06 relaxation in our DFT code, 9 runs (192 to 384 atoms): 21 to 166 s each on one H100.", "HSE06 single point with a search for lower states in our DFT code, 7 runs (192 atoms): 64 to 71 s each on one H100.", "HISS single point with a search for lower states in our DFT code, 4 runs (192 atoms): 77 to 82 s each on one H100.", "TASK single point with a search for lower states in our DFT code, 3 runs (192 atoms): 20 to 27 s each on one H100.", "TASK single point with a search for lower states in our DFT code (192 atoms): 144 s on 32 vCPUs (AMD EPYC)."]}